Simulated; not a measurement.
{"formula": "CrV2S6", "space_group": "P2/c", "property": "one free layer's structure and bands, and the energy to peel it off the crystal", "method": {"name": "r²SCAN+rVV10, with HSE06 for the gap that is marked so", "program": "dft", "known_error": "Layers with moments or a Hubbard U are all but untested against measurement, and in our tests of r²SCAN+rVV10 on others its exfoliation energies lay within the wide scatter of measurements for three crystals and 35% under the one measurement for a fourth, the gaps of 11 monolayers were on average a fifth narrower than tunnelling spectra give on a substrate (which itself narrows them), and the ionisation energies of three dichalcogenides were within 0.15 eV of the usual values on a substrate, so that with the narrow gaps their affinities came out 0.4 to 0.6 eV too large, while wide-gap BN's ionisation energy was 1.5 eV too small. Those tests were all without HSE06."}, "notes": ["Those differ slightly, which adds to the error of any difference between the runs, and can by itself fail a check.", "The gap is called direct or indirect in the zone of the layer's magnetic cell.", "X lies along the layer's a, and Y along its b.", "The layer's values leave out spin–orbit coupling.", "The free layer keeps the order of spins that it has within the crystal, and no other was tried.", "The shortest contact between the crystal's layers is S–S.", "The layer was relaxed with about 14 Å of vacuum between its images, keeping its symmetry, and wasn't tested for distortions or unstable vibrations. Its cell is converged to about 0.3% by its stress, with any steps made between relaxations in fixed cells.", "The space group and the ground state are the bulk crystal's, as are the sizes of the errors in the later notes, though their warnings about the method hold for the layer too.", "The remaining notes are on the crystal's structure and ground state.", "r²SCAN+rVV10 can choose the wrong magnetic order, or give one to a crystal that really has none."], "caution": "Some of these results are doubtful; see the notes after them.", "structure": {"free_layer": {"layer_group_in_its_standard_setting": "p2/b11", "cell": {"a": 6.525, "b": 16.923, "gamma": 90.0}, "columns": ["element", "x", "y", "height_Å", "moment_within_its_sphere_μB"], "atoms": [["Cr", 0.1283, 0.25, 0.0, -2.4], ["Cr", 0.3717, 0.75, 0.0, 2.4], ["Cr", 0.6283, 0.25, 0.0, 2.4], ["Cr", 0.8717, 0.75, 0.0, -2.4], ["V", 0.084, 0.9129, -0.034, -0.51], ["V", 0.4159, 0.4129, -0.034, 0.51], ["V", 0.584, 0.9129, -0.034, 0.51], ["V", 0.916, 0.4129, -0.034, -0.51], ["V", 0.084, 0.5871, 0.034, -0.51], ["V", 0.4159, 0.0871, 0.034, 0.51], ["V", 0.584, 0.5871, 0.034, 0.51], ["V", 0.916, 0.0871, 0.034, -0.51], ["S", 0.1296, 0.1394, -1.447, 0.04], ["S", 0.3704, 0.6394, -1.447, -0.04], ["S", 0.6296, 0.1394, -1.447, -0.04], ["S", 0.8704, 0.6394, -1.447, 0.04], ["S", 0.1211, 0.8066, -1.424, 0.0], ["S", 0.3789, 0.3066, -1.424, 0.0], ["S", 0.6211, 0.8066, -1.424, 0.0], ["S", 0.8789, 0.3066, -1.424, 0.0], ["S", 0.1333, 0.4734, -1.401, 0.03], ["S", 0.3667, 0.9734, -1.401, -0.03], ["S", 0.6333, 0.4734, -1.401, -0.03], ["S", 0.8667, 0.9734, -1.401, 0.03], ["S", 0.1333, 0.0266, 1.401, 0.03], ["S", 0.3667, 0.5266, 1.401, -0.03], ["S", 0.6333, 0.0266, 1.401, -0.03], ["S", 0.8667, 0.5266, 1.401, 0.03], ["S", 0.1211, 0.6934, 1.424, 0.0], ["S", 0.3789, 0.1934, 1.424, 0.0], ["S", 0.6211, 0.6934, 1.424, 0.0], ["S", 0.8789, 0.1934, 1.424, 0.0], ["S", 0.1296, 0.3606, 1.447, 0.04], ["S", 0.3704, 0.8606, 1.447, -0.04], ["S", 0.6296, 0.3606, 1.447, -0.04], ["S", 0.8704, 0.8606, 1.447, 0.04]], "relaxed_in": "r²SCAN+rVV10"}, "bulk_crystal": {"cell": {"a": 7.074, "b": 3.262, "c": 15.059, "beta": 109.26}, "sites": [["Cr", "2e", 0, 0.2451, 0.25], ["V", "4g", 0.3294, 0.3303, 0.912], ["S", "4g", 0.0884, 0.2416, 0.4157], ["S", "4g", 0.2441, 0.2571, 0.7524], ["S", "4g", 0.4243, 0.2343, 0.0801]], "relaxed_in": "r²SCAN+rVV10", "starting_structure": "a calculated one from the Alexandria database"}}, "values": {"exfoliation_energy_meV_per_Å2": 21.1, "exfoliation_energy_meV_per_atom": 65, "layer_band_gap_eV": 0.38, "layer_gap_is_direct": true, "layer_valence_top_at": "a point 0.1 of the way from Γ to X", "layer_conduction_bottom_at": "a point 0.1 of the way from Γ to X", "layer_band_gap_hse06_eV": 0.81, "layer_ionisation_energy_eV": 6.0, "layer_electron_affinity_eV": 5.63, "layer_magnetic_order": "antiferromagnetic", "layer_thickness_between_outermost_nuclei_Å": 2.89, "layer_strain_when_freed_percent": 0.0, "layer_spacing_in_the_crystal_Å": 5.94, "shortest_contact_between_layers_Å": 3.55}, "ground_state": {"method": "r²SCAN+rVV10", "program": "dft", "energy_above_hull_meV_per_atom": 61, "magnetic_order": "antiferromagnetic"}, "notes_on_the_results": {"notes": ["Where the edges lie is less sure than the gap, since other valleys may come close.", "In HSE06, by the DFT code, at the same positions and without spin–orbit coupling, the layer's gap is 0.81 eV. The crystal's gap in HSE06 is 0.62 eV.", "The cell given is the layer's magnetic one, with 2 times the area of its chemical cell.", "Another pattern of opposed spins may be lower in the crystal.", "The remaining notes are on the crystal's structure and ground state.", "The crystal's relaxation began in space group C2/m with 9 atoms in the primitive cell, and didn't keep that symmetry.", "The pattern of the opposed spins is in doubt, since the order that was lowest in rougher runs seems to lack a change of structure by which the ground state gained.", "Against the structure on which the magnetic orders were first compared, the lowest one's relaxation strains the crystal by up to 1.7% and shifts atoms by up to 0.27 Å.", "Calculated moments can open a gap as narrow as this crystal's in one that is really a metal, as r²SCAN's do in TaSe₂, though a real gap may also be wider."]}, "run_times": {"this_property": ["r²SCAN+rVV10 single point, 9 runs (36 atoms, spin-polarised): from 19 s to 39 s (both of those: 70 k-points) on 16 vCPUs (AMD EPYC), summing to 4.4 min.", "r²SCAN+rVV10 relaxation in a fixed cell, 3 runs (36 atoms, 10 k-points, spin-polarised, cell with vacuum): from 36 s to 41 s (both of those: 5 steps) on 16 vCPUs (AMD EPYC), summing to 1.9 min.", "r²SCAN+rVV10 single point with band energies, 3 runs (36 atoms, 10 k-points, spin-polarised, cell with vacuum): from 34 s (bands at 9 k-points) to 2.6 min (bands at 67 k-points) on 16 vCPUs (AMD EPYC), summing to 4.4 min.", "HSE06 single point with band energies, 5 runs (36 atoms, spin-polarised): from 75 s (12 k-points, bands at 6 k-points) to 4.1 min (3 k-points, bands at 3 k-points, cell with vacuum) on 32 vCPUs (AMD EPYC), summing to 11 min.", "PBEsol+U single point, 12 runs (36 atoms, spin-polarised): from 15 s (4 k-points) to 48 s (3 k-points, cell with vacuum) on 4 vCPUs (AMD EPYC), summing to 5.9 min.", "PBEsol+U search for the lowest filling of the orbitals (36 atoms, 3 k-points, spin-polarised, cell with vacuum, light settings): 7.7 min on 16 vCPUs (AMD EPYC).", "PBEsol+U search for the lowest filling of the orbitals (36 atoms, 4 k-points, spin-polarised, light settings): 9.5 min on 4 vCPUs (AMD EPYC).", "HSE06 single point with band energies, 2 runs (36 atoms, spin-polarised): 14 min (12 k-points, bands at 6 k-points) and 35 min (3 k-points, bands at 3 k-points, cell with vacuum) on 32 vCPUs (AMD EPYC).", "Together these used 38 vCPU-hours."]}}